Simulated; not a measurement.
{"step": "H in the O vacancy → the vacancy + H on a nearby anion, in a cell of charge +1", "site": "a vacancy of O", "place": "0.6 Å into the amorphous Al₂O₃ from interface 1, amorphous Al₂O₃ under amorphous SiO₂", "stack": "amorphous Al₂O₃ on amorphous SiO₂", "series": ["the reactions of one O vacancy (at O128, a vacancy of O) in a stack of amorphous Al₂O₃ on amorphous SiO₂, by the reagent", "the step H in the O vacancy → the vacancy + H on a nearby anion, in a cell of charge +1, at the O vacancy of amorphous SiO₂ in a stack of amorphous Al₂O₃ on amorphous SiO₂, by its depth at interface 1, amorphous Al₂O₃ under amorphous SiO₂"], "model": "The clean cell has 235 atoms and is 11.0 × 11.0 Å in the plane. It repeats 11 Å of amorphous Al₂O₃ and 13 Å of amorphous SiO₂, with no vacuum. The periodic stack has 11 Å of amorphous Al₂O₃ and 13 Å of amorphous SiO₂, with two abrupt interfaces and no hydrogen. Both glasses were melted and quenched together, with walls to keep their cations from mixing, on the learned potential NEP89, and then annealed on the learned potential PET-MAD, while a restraint kept the layers from polarising along the normal. This one was chosen from 8 that r²SCAN relaxed, by their energies, gaps, built-in fields and odd coordinations. r²SCAN aged it by keeping whichever of 140 local disturbances lowered it, and relaxed its atoms and its period at a fixed area. It is one model of many possible local structures.", "method": "Plane-wave PAW DFT in our DFT code, with waves that fade out about a cutoff of 510 eV and end at 561, the one k-point (¼, ¼, ¼) and 0.01 eV of Gaussian smearing. A model of springs sketched routes for this step, with its possible partners and the sides from which they meet. A learned potential followed those, and proposed 4 routes. The meta-GGA r²SCAN took a single point at each one's top, and relaxed the ends of the lowest 2, with all atoms free in a fixed lattice. It ran a climbing-image nudged elastic band of five inner images on 1 of them. The screened hybrid HSE06 then relaxed that route's ends and band again. The values in the double range-separated hybrid HISS are single points on HSE06's structures. A charge's periodic images are removed by this study's own solution of Komsa and Pasquarello's model for layered dielectrics. A band edge is the bulk's in the same functional, lined up by the potential in its layer. Every functional's start, top and end were solved with a search for lower electronic states. This is one step at one site of one model, and another mechanism can be lower. The energies have no vibrations, tunnelling or temperature.", "known_errors": "Against 10 measured activation energies of H₂'s reaction with dangling bonds and of the H's loss, with zero-point terms, HSE06 was 0.35 eV off on average (16% of their size). That missed our marks, but beat predicting no change between like cases. The others' mean misses were: HISS 0.36 eV (17%), r²SCAN 0.39 eV (18%). At the Si and Ge of a channel, its barriers counted from H₂ in the gas were on average 0.33 eV too low (21%), and its energies to free an H atom 0.48 eV too high (18%). Some of the measured barriers count from H₂ dissolved in the oxide, which could move that first error by 0.1 eV (6%) either way. Those are all in Si, SiGe, SiC or SiO₂, and no other material's, passivant's or step's energy was checked. In 162 cases drawn at random, a wider search from another seed found a top over 0.1 eV lower in r²SCAN for 11, by up to 1.05 eV (65% of its barrier). In 124 cases, VASP's r²SCAN barrier on the same structures differed by 0.01 eV on average (0.9%).", "conventions": "The reaction energy is the end's less the start's. Each is this route's own local minimum, with the reactants or the products side by side, and their lowest form can lie well under it. Atoms keep their numbers in the clean stack, but for added ones and the site's own H, which follow those, and z runs across the layers. Each near atom is given in one periodic image, so a bond may cross the cell's edge. An IAO charge is an atom's charge in our DFT code's intrinsic atomic orbitals. This thin cell's gap is wider than the bulk's, so it can hold a carrier on atoms that it would leave in a thick layer.", "bonds_in_HSE06": {"broken": ["Al38–H236", "Si132–H236"], "formed": ["Al38–Si132", "O57–H236"]}, "barrier_eV": {"HSE06": 2.0, "HISS": 2.25, "r²SCAN": 2.02}, "reverse_barrier_eV": {"HSE06": 0.39, "HISS": 0.49, "r²SCAN": 0.27}, "reaction_energy_eV": {"HSE06": 1.6, "HISS": 1.76, "r²SCAN": 1.74}, "agreement_of_the_functionals": {"spread_of_the_barrier": "0.25 eV, or 12% of HSE06's barrier", "all_give_the_reaction_energy_one_sign": true}, "paths": {"HSE06": {"distance_along_it_angstrom": [0.0, 0.35, 0.77, 1.19, 1.65, 2.18, 2.67], "uncorrected_energy_eV": [0.0, 0.03, 0.27, 1.09, 1.98, 1.65, 1.59], "lengths_angstrom": {"Al38–Si132": [2.81, 2.8, 2.72, 2.64, 2.56, 2.47, 2.43], "Al38–H236": [1.82, 1.82, 1.88, 1.97, 2.16, 2.48, 2.73], "O57–H236": [2.75, 2.63, 2.33, 1.85, 1.29, 1.01, 0.99], "Si132–H236": [1.56, 1.56, 1.61, 1.88, 2.26, 2.7, 2.91]}}, "r²SCAN": {"distance_along_it_angstrom": [0.0, 0.39, 0.77, 1.25, 1.67, 2.17, 2.6], "uncorrected_energy_eV": [0.0, 0.04, 0.28, 1.31, 2.0, 1.77, 1.73], "lengths_angstrom": {"Al38–Si132": [2.82, 2.8, 2.73, 2.64, 2.56, 2.48, 2.45], "Al38–H236": [1.81, 1.82, 1.88, 1.98, 2.17, 2.5, 2.69], "O57–H236": [2.75, 2.62, 2.32, 1.77, 1.27, 1.02, 0.99], "Si132–H236": [1.56, 1.56, 1.62, 1.97, 2.31, 2.71, 2.89]}}}, "hydrogen's_vibrations_in_r²SCAN": {"moving_atoms_with_all_others_held": ["H236"], "harmonic_modes_per_cm": {"start": [878, 1226, 1846], "top": ["1155i", 1057, 1221], "end": [528, 1190, 3099]}, "zero_point_energy_to_add_eV": {"barrier": {"H": -0.104, "D": -0.073}, "reverse_barrier": {"H": -0.157, "D": -0.111}, "reaction_energy": {"H": 0.054, "D": 0.038}}}, "rates": {"about": "Estimates as (kT/h) exp(−barrier/kT), with any zero-point term above, and with no entropy or tunnelling. They are for atoms that already lie as at that end, so the supply of a reactant isn't in them. A barrier under 0.15 eV has none, nor has a path with no top between its ends, or an end that is held or that lies over a dip. The isotope ratio is from the harmonic partition functions of the modes above. An error of 0.1 eV is a factor of 18 at 125 °C, and of 6 at 400 °C.", "forward at 125 °C": {"log10_per_second": {"HSE06": -11.1, "HISS": -14.2, "r²SCAN": -11.3}, "spread_in_decades": 3.1, "rate_over_that_with_D_for_every_moving_H": 2.5}, "forward at 400 °C": {"log10_per_second": {"HSE06": -1.0, "HISS": -2.9, "r²SCAN": -1.2}, "spread_in_decades": 1.9, "rate_over_that_with_D_for_every_moving_H": 1.8}, "reverse at 125 °C": {"log10_per_second": {"HSE06": 10.0, "HISS": 8.7}, "spread_in_decades": 1.3, "rate_over_that_with_D_for_every_moving_H": 4.2}, "reverse at 400 °C": {"log10_per_second": {"HSE06": 11.4, "HISS": 10.7}, "spread_in_decades": 0.7, "rate_over_that_with_D_for_every_moving_H": 2.5}}, "electrons_in_HSE06": {"gap of amorphous Al₂O₃, eV": 5.44, "start": {"iao_charges": {"H236": -0.19, "Si132": 1.64, "Al38": 1.33, "O57": -0.92}, "localised orbitals over the valence edge of amorphous Al₂O₃": [{"eV": 6.03, "spin": "both", "filling": 0.0, "largest_shares": {"H236": 0.13, "Al38": 0.1, "Si132": 0.06, "O96": 0.04}}]}, "top": {"iao_charges": {"H236": 0.2, "Si132": 1.37, "Al38": 1.09, "O57": -0.81}, "localised orbitals over the valence edge of amorphous Al₂O₃": [{"eV": -0.12, "spin": "both", "filling": 1.0, "largest_shares": {"H236": 0.23, "Si132": 0.17, "O110": 0.12, "O57": 0.11}}, {"eV": 5.7, "spin": "both", "filling": 0.0, "largest_shares": {"H236": 0.14, "Si132": 0.09, "O57": 0.07, "Al38": 0.06}}]}, "end": {"iao_charges": {"H236": 0.41, "Si132": 1.25, "Al38": 0.97, "O57": -0.74}, "localised orbitals over the valence edge of amorphous Al₂O₃": [{"eV": 0.56, "spin": "both", "filling": 1.0, "largest_shares": {"Si132": 0.29, "Al38": 0.19, "O110": 0.13, "H236": 0.09}}, {"eV": 5.88, "spin": "both", "filling": 0.0, "largest_shares": {"H236": 0.13, "Al11": 0.06, "O57": 0.05, "Si132": 0.05}}]}}, "ends_in_HSE06": {"start": [{"atom": "H236", "bonds_angstrom": {"Si132": 1.558, "Al38": 1.818}, "bond_angles_degrees": [112.1]}, {"atom": "Si132", "bonds_angstrom": {"H236": 1.558, "O110": 1.572, "O65": 1.595, "O208": 1.632}, "bond_angles_degrees": [102.2, 106.0, 107.9, 110.3, 113.4, 115.9]}, {"atom": "Al38", "bonds_angstrom": {"O98": 1.706, "O70": 1.715, "O96": 1.716, "H236": 1.818}, "bond_angles_degrees": [95.3, 99.3, 106.3, 109.7, 117.2, 128.9]}, {"atom": "O57", "bonds_angstrom": {"Si162": 1.612, "Al11": 1.725}, "bond_angles_degrees": [151.5]}], "end": [{"atom": "H236", "bonds_angstrom": {"O57": 0.986}}, {"atom": "Si132", "bonds_angstrom": {"O110": 1.62, "O65": 1.635, "O208": 1.694, "Al38": 2.434}, "bond_angles_degrees": [92.5, 93.1, 103.0, 107.9, 108.8, 147.3]}, {"atom": "Al38", "bonds_angstrom": {"O98": 1.748, "O70": 1.755, "O96": 1.755, "Si132": 2.434}, "bond_angles_degrees": [91.1, 91.9, 101.1, 105.1, 122.4, 148.8]}, {"atom": "O57", "bonds_angstrom": {"H236": 0.986, "Si162": 1.742, "Al11": 1.884}, "bond_angles_degrees": [107.7, 108.7, 143.3]}]}, "near_atoms_in_HSE06_angstrom": {"start": {"H236": [-0.49, 1.03, -0.17], "O57": [0.27, -1.58, 0.16], "Al38": [-1.15, 0.77, -1.85], "Si132": [-0.36, 2.55, 0.17], "Si162": [-0.97, -1.89, 1.15], "O80": [-1.45, -0.68, 2.1], "Al11": [1.65, -2.09, -0.73], "O96": [-1.24, -0.85, -2.4], "O65": [0.13, 2.61, 1.69], "O64": [2.88, -0.76, -0.68], "O224": [-2.24, -2.25, 0.16], "O70": [0.1, 1.52, -2.76], "O208": [0.83, 3.03, -0.83], "O98": [-2.71, 1.34, -1.49], "Al13": [-2.29, -2.0, -1.57], "O110": [-1.74, 3.23, -0.13], "O60": [1.45, -2.01, -2.51], "O85": [2.93, -1.63, 1.75], "O124": [-0.71, -3.21, 2.04], "Al6": [-3.42, 2.68, -0.42], "Al49": [0.52, 3.36, -2.69], "Al23": [-4.34, 0.59, -1.93], "Al20": [-0.29, 1.44, -4.55], "O121": [1.87, -4.06, 1.64], "O81": [-2.02, 1.06, -4.8]}, "top, those over 0.1 Å from the start": {"H236": [0.0, 0.0, 0.0], "O57": [0.25, -1.24, 0.2], "Al38": [-1.06, 0.73, -1.74], "Si132": [-0.27, 2.24, 0.18], "O65": [0.27, 2.48, 1.69], "O208": [0.88, 2.94, -0.82], "O110": [-1.64, 3.04, -0.03], "O124": [-0.6, -3.17, 1.95], "Al6": [-3.33, 2.62, -0.39]}, "end, those over 0.1 Å from the start": {"H236": [0.37, -0.48, 0.28], "O57": [0.35, -1.47, 0.34], "Al38": [-1.02, 0.82, -1.67], "Si132": [-0.34, 2.33, 0.11], "Si162": [-1.04, -1.93, 1.28], "O80": [-1.44, -0.71, 2.21], "Al11": [1.75, -2.15, -0.73], "O96": [-1.12, -0.82, -2.29], "O65": [0.25, 2.5, 1.62], "O110": [-1.69, 3.21, -0.03]}}, "run_times": ["r²SCAN relaxation in our DFT code (235 atoms): 40 s on 16 vCPUs (AMD EPYC).", "r²SCAN single point with a search for lower states in our DFT code, 4 runs (235 atoms): 67 to 231 s each on 16 vCPUs (AMD EPYC, Intel Xeon).", "sketches of the reaction's routes from a model of springs: 3 s on 2 vCPUs (AMD EPYC).", "searches for saddles and their ends with a learned potential, and not DFT (235 atoms): 29 s on one shared H100.", "r²SCAN single point in our DFT code, 4 runs (235 atoms): 24 to 28 s each on 16 vCPUs (AMD EPYC).", "r²SCAN relaxation of a reaction's end in our DFT code, 4 runs (235 atoms): 85 to 224 s each on 16 vCPUs (AMD EPYC, Intel Xeon, Intel Xeon 6975P-C).", "r²SCAN elastic band in our DFT code (235 atoms): 884 s on 16 vCPUs (AMD EPYC 9755).", "HSE06 relaxation in our DFT code (235 atoms): 16 s on one H200.", "HSE06 single point with a search for lower states in our DFT code (235 atoms): 25 s on one H200.", "HSE06 relaxation of a reaction's end in our DFT code, 2 runs (235 atoms): 230 to 353 s each on 16 vCPUs (Intel Xeon).", "HSE06 elastic band in our DFT code (235 atoms): 2,504 s on 16 vCPUs (AMD EPYC).", "HSE06 single point with a search for lower states in our DFT code, 3 runs (235 atoms): 680 to 1,222 s each on 16 vCPUs (AMD EPYC, Intel Xeon).", "HISS single point with a search for lower states in our DFT code, 3 runs (235 atoms): 698 to 1,538 s each on 16 vCPUs (AMD EPYC, Intel Xeon).", "HISS single point with a search for lower states in our DFT code (235 atoms): 36 s on one H200.", "r²SCAN displacements of hydrogen in our DFT code, 3 runs (235 atoms): 164 to 380 s each on 16 vCPUs (AMD EPYC 9755, Intel Xeon, Intel Xeon 6975P-C)."]}